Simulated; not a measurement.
{"series": "AlN with n B on cation sites, in a cell of 48 formula units, as a film at -2% strain", "what_changes": "the number n", "about": "These values are gathered from the members' own records, and the series may have further members that aren't given here. A pair of members is compared in the methods that have both. The methods disagree on it if two put it in opposite orders, each by more than any stated margin, and it's otherwise too close to tell if one is within that margin. Signs are counted likewise. A percentage is null where the mean size is within the margin. Agreement between methods doesn't show that they're right.", "quantities": [{"quantity": "the wurtzite phase's gap, in eV", "methods_and_checks": ["DFT, from structures that the learned potential PET-MAD proposed. Each semilocal functional has its own relaxations, and any other method is a single point on those of r²SCAN+rVV10. A film is a bulk cell, strained from its own composition's stress-free wurtzite phase. The gap counts a defect's level. The nearest checks against measurements follow. The HSE06 gap, against AlScN, AlBN, AlYN and ZnMgO films: 12% off on 13 values (mark 10%); the changes are 39% off; 7 of 8 go the right way. This missed our marks."], "members": [{"member": "n = 0 (Al48N48)", "r²SCAN+rVV10": 5.27, "r²SCAN": 5.27, "PBEsol": 4.45, "LDA": 4.77, "HSE06": 6.02, "G₀W₀@r²SCAN": 6.83}, {"member": "n = 2 (Al46B2N48)", "r²SCAN+rVV10": 5.26, "r²SCAN": 5.27, "PBEsol": 4.45, "LDA": 4.76, "HSE06": 6.02}, {"member": "n = 4 (Al44B4N48)", "r²SCAN+rVV10": 5.26, "r²SCAN": 5.27, "PBEsol": 4.46, "LDA": 4.71, "HSE06": 6.03}, {"member": "n = 8 (Al40B8N48)", "r²SCAN+rVV10": 5.23, "r²SCAN": 4.73, "PBEsol": 4.48, "LDA": 4.64, "HSE06": 5.98}], "agreement": {"margin": 0.03, "all methods": {"on_each_member's_sign": {"agree": 4, "disagree": 0}, "on_each_pair's_order": {"agree": 0, "disagree": 0, "too_close_to_tell": 6}}, "r²SCAN against r²SCAN+rVV10": {"on_each_member's_sign": {"agree": 4, "disagree": 0}, "on_each_pair's_order": {"agree": 1, "disagree": 0, "too_close_to_tell": 5}, "mean_difference": -0.12, "mean_absolute_difference_as_percent_of_the_mean_size": 2.5, "mean_absolute_difference_in_changes_between_members_as_percent_of_their_mean_size": null}, "PBEsol against r²SCAN+rVV10": {"on_each_member's_sign": {"agree": 4, "disagree": 0}, "on_each_pair's_order": {"agree": 0, "disagree": 0, "too_close_to_tell": 6}, "mean_difference": -0.795, "mean_absolute_difference_as_percent_of_the_mean_size": 15.1, "mean_absolute_difference_in_changes_between_members_as_percent_of_their_mean_size": null}, "LDA against r²SCAN+rVV10": {"on_each_member's_sign": {"agree": 4, "disagree": 0}, "on_each_pair's_order": {"agree": 1, "disagree": 0, "too_close_to_tell": 5}, "mean_difference": -0.535, "mean_absolute_difference_as_percent_of_the_mean_size": 10.2, "mean_absolute_difference_in_changes_between_members_as_percent_of_their_mean_size": null}, "HSE06 against r²SCAN+rVV10": {"on_each_member's_sign": {"agree": 4, "disagree": 0}, "on_each_pair's_order": {"agree": 1, "disagree": 0, "too_close_to_tell": 5}, "mean_difference": 0.758, "mean_absolute_difference_as_percent_of_the_mean_size": 14.4, "mean_absolute_difference_in_changes_between_members_as_percent_of_their_mean_size": null}}}, {"quantity": "the barrier to uniform reversal by the layered hexagonal structure, in meV per formula unit", "methods_and_checks": ["DFT, from structures that the learned potential PET-MAD proposed. Each semilocal functional has its own relaxations, and any other method is a single point on those of r²SCAN+rVV10. A film is a bulk cell, strained from its own composition's stress-free wurtzite phase. A barrier is its top over the starting state, so it leaves out the larger climb from any lower structure on the way. Barriers have no measured values. The nearest checks against measurements follow, for r²SCAN+rVV10. The steepest slope of a uniform reversal's energy against its polarisation, in stress-free cells, against alloy films' coercive fields: 4.0 times as large on 9 values (mark 50%). This missed our marks. In clamped AlScN it's 6 times. Films switch by nuclei and moving walls. That slope's relative changes, against those of coercive fields: the changes are 39% off; 12 of 14 go the right way. This met our marks."], "members": [{"member": "n = 0 (Al48N48)", "r²SCAN+rVV10": 609.6, "r²SCAN": 611.4, "PBEsol": 567.5, "LDA": 583.8, "HSE06": 603.5, "RPA@r²SCAN": 605.1}, {"member": "n = 2 (Al46B2N48)", "r²SCAN+rVV10": 576.2, "r²SCAN": 573.7, "PBEsol": 542.1, "LDA": 560.1, "HSE06": 569.4}, {"member": "n = 4 (Al44B4N48)", "r²SCAN+rVV10": 527.4, "r²SCAN": 521.1, "PBEsol": 502.0, "LDA": 521.4, "HSE06": 520.3}, {"member": "n = 8 (Al40B8N48)", "r²SCAN+rVV10": 441.9, "r²SCAN": 431.1, "PBEsol": 433.9, "LDA": 454.7, "HSE06": 435.6}], "agreement": {"margin": 2.0, "all methods": {"on_each_member's_sign": {"agree": 4, "disagree": 0}, "on_each_pair's_order": {"agree": 6, "disagree": 0}}, "r²SCAN against r²SCAN+rVV10": {"on_each_member's_sign": {"agree": 4, "disagree": 0}, "on_each_pair's_order": {"agree": 6, "disagree": 0}, "mean_difference": -4.45, "mean_absolute_difference_as_percent_of_the_mean_size": 1.0, "mean_absolute_difference_in_changes_between_members_as_percent_of_their_mean_size": 7.5}, "PBEsol against r²SCAN+rVV10": {"on_each_member's_sign": {"agree": 4, "disagree": 0}, "on_each_pair's_order": {"agree": 6, "disagree": 0}, "mean_difference": -27.4, "mean_absolute_difference_as_percent_of_the_mean_size": 5.1, "mean_absolute_difference_in_changes_between_members_as_percent_of_their_mean_size": 20.1}, "LDA against r²SCAN+rVV10": {"on_each_member's_sign": {"agree": 4, "disagree": 0}, "on_each_pair's_order": {"agree": 6, "disagree": 0}, "mean_difference": -8.78, "mean_absolute_difference_as_percent_of_the_mean_size": 2.8, "mean_absolute_difference_in_changes_between_members_as_percent_of_their_mean_size": 22.8}, "HSE06 against r²SCAN+rVV10": {"on_each_member's_sign": {"agree": 4, "disagree": 0}, "on_each_pair's_order": {"agree": 6, "disagree": 0}, "mean_difference": -6.58, "mean_absolute_difference_as_percent_of_the_mean_size": 1.2, "mean_absolute_difference_in_changes_between_members_as_percent_of_their_mean_size": 0.6}}}, {"quantity": "the barrier on the lowest free path found, in meV per formula unit", "methods_and_checks": ["DFT, from structures that the learned potential PET-MAD proposed. Each semilocal functional has its own relaxations, and any other method is a single point on those of r²SCAN+rVV10. A film is a bulk cell, strained from its own composition's stress-free wurtzite phase. A barrier is its top over the starting state, so it leaves out the larger climb from any lower structure on the way. On a free path the rows of atoms needn't reverse in step, so its barrier depends on the cell's size. The main method is r²SCAN+rVV10. The other methods have only the saddle that is highest in the main one. Barriers have no measured values. The nearest checks against measurements follow, for r²SCAN+rVV10. The steepest slope of a uniform reversal's energy against its polarisation, in stress-free cells, against alloy films' coercive fields: 4.0 times as large on 9 values (mark 50%). This missed our marks. In clamped AlScN it's 6 times. Films switch by nuclei and moving walls. That slope's relative changes, against those of coercive fields: the changes are 39% off; 12 of 14 go the right way. This met our marks."], "members": [{"member": "n = 0 (Al48N48)", "r²SCAN+rVV10": 106.1, "r²SCAN": 101.7, "PBEsol": 104.1, "LDA": 108.2, "HSE06": 102.7}, {"member": "n = 2 (Al46B2N48)", "r²SCAN+rVV10": 95.0, "r²SCAN": 90.8, "PBEsol": 92.8, "LDA": 96.8, "HSE06": 91.5}, {"member": "n = 4 (Al44B4N48)", "r²SCAN+rVV10": 92.2, "r²SCAN": 87.5, "PBEsol": 91.2, "LDA": 95.3, "HSE06": 88.7}, {"member": "n = 8 (Al40B8N48)", "r²SCAN+rVV10": 86.5, "r²SCAN": 82.7, "PBEsol": 84.6, "LDA": 88.7, "HSE06": 82.4}], "agreement": {"margin": 2.0, "all methods": {"on_each_member's_sign": {"agree": 4, "disagree": 0}, "on_each_pair's_order": {"agree": 5, "disagree": 0, "too_close_to_tell": 1}}, "r²SCAN against r²SCAN+rVV10": {"on_each_member's_sign": {"agree": 4, "disagree": 0}, "on_each_pair's_order": {"agree": 6, "disagree": 0}, "mean_difference": -4.27, "mean_absolute_difference_as_percent_of_the_mean_size": 4.5, "mean_absolute_difference_in_changes_between_members_as_percent_of_their_mean_size": 4.7}, "PBEsol against r²SCAN+rVV10": {"on_each_member's_sign": {"agree": 4, "disagree": 0}, "on_each_pair's_order": {"agree": 5, "disagree": 0, "too_close_to_tell": 1}, "mean_difference": -1.78, "mean_absolute_difference_as_percent_of_the_mean_size": 1.9, "mean_absolute_difference_in_changes_between_members_as_percent_of_their_mean_size": 6.0}, "LDA against r²SCAN+rVV10": {"on_each_member's_sign": {"agree": 4, "disagree": 0}, "on_each_pair's_order": {"agree": 5, "disagree": 0, "too_close_to_tell": 1}, "mean_difference": 2.3, "mean_absolute_difference_as_percent_of_the_mean_size": 2.4, "mean_absolute_difference_in_changes_between_members_as_percent_of_their_mean_size": 6.5}, "HSE06 against r²SCAN+rVV10": {"on_each_member's_sign": {"agree": 4, "disagree": 0}, "on_each_pair's_order": {"agree": 6, "disagree": 0}, "mean_difference": -3.62, "mean_absolute_difference_as_percent_of_the_mean_size": 3.8, "mean_absolute_difference_in_changes_between_members_as_percent_of_their_mean_size": 3.4}}}, {"quantity": "the polarisation that reverses by the layered hexagonal structure, in μC/cm²", "methods_and_checks": ["DFT, from structures that the learned potential PET-MAD proposed. Each semilocal functional has its own relaxations, and any other method is a single point on those of r²SCAN+rVV10. A film is a bulk cell, strained from its own composition's stress-free wurtzite phase. The nearest checks against measurements follow, for r²SCAN+rVV10. The polarisation, against the remanent one of AlScN, AlBN, AlYN, AlGdN, GaScN and ZnMgO films: 7% off on 15 values (mark 10%); the changes are 37% off; 6 of 6 go the right way. This met our marks."], "members": [{"member": "n = 0 (Al48N48)", "r²SCAN+rVV10": 144.7, "r²SCAN": 144.4, "PBEsol": 143.8, "LDA": 146.3}, {"member": "n = 2 (Al46B2N48)", "r²SCAN+rVV10": 146.8, "r²SCAN": 146.4, "PBEsol": 145.9, "LDA": 148.4}, {"member": "n = 4 (Al44B4N48)", "r²SCAN+rVV10": 148.3, "r²SCAN": 147.9, "PBEsol": 147.6, "LDA": 150.1}, {"member": "n = 8 (Al40B8N48)", "r²SCAN+rVV10": 152.3, "r²SCAN": 151.0, "PBEsol": 152.0, "LDA": 154.6}], "agreement": {"margin": 0.3, "all methods": {"on_each_member's_sign": {"agree": 4, "disagree": 0}, "on_each_pair's_order": {"agree": 6, "disagree": 0}}, "r²SCAN against r²SCAN+rVV10": {"on_each_member's_sign": {"agree": 4, "disagree": 0}, "on_each_pair's_order": {"agree": 6, "disagree": 0}, "mean_difference": -0.6, "mean_absolute_difference_as_percent_of_the_mean_size": 0.4, "mean_absolute_difference_in_changes_between_members_as_percent_of_their_mean_size": 12.3}, "PBEsol against r²SCAN+rVV10": {"on_each_member's_sign": {"agree": 4, "disagree": 0}, "on_each_pair's_order": {"agree": 6, "disagree": 0}, "mean_difference": -0.7, "mean_absolute_difference_as_percent_of_the_mean_size": 0.5, "mean_absolute_difference_in_changes_between_members_as_percent_of_their_mean_size": 8.2}, "LDA against r²SCAN+rVV10": {"on_each_member's_sign": {"agree": 4, "disagree": 0}, "on_each_pair's_order": {"agree": 6, "disagree": 0}, "mean_difference": 1.82, "mean_absolute_difference_as_percent_of_the_mean_size": 1.2, "mean_absolute_difference_in_changes_between_members_as_percent_of_their_mean_size": 9.5}}}]}